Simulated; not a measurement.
{"formula": "TlFe2AuBr8", "space_group": "P-1", "property": "band gap", "method": {"name": "HSE06, without phonons or spin–orbit coupling, but for the values that name the coupling", "program": "dft", "known_error": "In our tests on 44 magnetic insulators of 3d metals, HSE06 missed the measured gap, mostly an edge of absorption, by 0.7 eV on average, and was usually too wide."}, "notes": ["Excitations within a partly filled d shell can absorb light far below this gap.", "That is with the moments along c, and is only an estimate, since a magnet's band edges may be other states in the two methods.", "Coordinates of k are in the reciprocal axes of the conventional cell.", "The remaining notes are on the crystal's structure and ground state.", "r²SCAN+U+rVV10 can choose the wrong magnetic order, or give one to a crystal that really has none."], "structure": {"cell": {"a": 7.171, "b": 7.278, "c": 7.931, "alpha": 78.81, "beta": 88.64, "gamma": 72.17}, "sites": [["Tl", "1a", 0, 0, 0], ["Fe", "2i", 0.3631, 0.3739, 0.7885], ["Au", "1f", 0.5, 0, 0.5], ["Br", "2i", 0.1891, 0.7086, 0.7317], ["Br", "2i", 0.2123, 0.2286, 0.5948], ["Br", "2i", 0.3106, 0.6707, 0.2807], ["Br", "2i", 0.3234, 0.2295, 0.071]], "relaxed_in": "r²SCAN+U+rVV10 (U = 2.5 eV on Fe)", "starting_structure": "a calculated one from the Alexandria database"}, "values": {"band_gap_eV": 2.51, "gap_type": "indirect", "valence_top_at": "zone-boundary point k = (0, 0, 0.5)", "conduction_bottom_at": "zone-boundary point k = (0.5, 0.5, 0.5)", "least_direct_gap_eV": 2.54, "least_direct_gap_at": "zone-boundary point k = (0, 0, 0.5)", "band_gap_with_spin_orbit_eV": 2.46, "sizes_of_the_largest_moments_within_atomic_spheres_μB": {"Fe": 3.91, "Br": 0.15}}, "ground_state": {"method": "r²SCAN+U+rVV10", "program": "dft", "energy_above_hull_meV_per_atom": 93, "band_gap_eV": 1.79, "band_gap_with_spin_orbit_eV": 1.73, "magnetic_order": "antiferromagnetic"}, "notes_on_the_results": {"notes": ["The gap with spin–orbit coupling is HSE06's, less the 0.05 eV that the coupling takes from the gap in r²SCAN+U+rVV10 on this structure.", "The remaining notes are on the crystal's structure and ground state.", "The crystal's relaxation began in space group C2/m with 12 atoms in the primitive cell, and didn't keep that symmetry."]}, "run_times": {"this_property": ["HSE06 single point with band energies (12 atoms, 3×3×3 k-mesh, bands at 9 k-points, spin-polarised): 1.9 min on 16 vCPUs (Intel Xeon)."]}}